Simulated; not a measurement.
{"formula": "RuPtCuSi", "space_group": "F-43m", "property": "Mössbauer parameters", "of": {"nucleus": "99Ru"}, "method": {"name": "r²SCAN", "program": "dft", "known_error": "In our tests its isomer shifts missed 11 measured ones by 0.06 mm/s on average, of a range of 1.9."}, "notes": ["The parameters are for atoms at rest. Velocities are for the γ ray of 89.4 keV.", "The isomer shift is against Ru metal, from the density at the nucleus by a straight line that is fitted to the measured shifts of 11 sites. Four of those are complex ions, which we calculated in salts of our own choice.", "The values leave out spin–orbit coupling."], "structure": {"cell": {"a": 5.897}, "sites": [["Ru", "4a", 0, 0, 0], ["Pt", "4b", 0.5, 0.5, 0.5], ["Cu", "4c", 0.25, 0.25, 0.25], ["Si", "4d", 0.75, 0.75, 0.75]], "relaxed_in": "r²SCAN", "starting_structure": "a calculated one from the Alexandria database"}, "values": {"sites": {"Ru": {"isomer_shift_mm_per_s": -0.6, "quadrupole_coupling_mm_per_s": 0}}}, "ground_state": {"method": "r²SCAN", "program": "dft", "energy_above_hull_meV_per_atom": 87, "magnetic_order": "none"}, "notes_on_the_results": {"notes": ["By Löwdin's projections, Ru's d orbitals hold 7.65 electrons. These counts move charge from anions to cations, so they compare only between sites with like neighbours, and to about 0.03 electron."]}, "run_times": {"this_property": ["r²SCAN single point with electric field gradients, 2 runs (4 atoms): 16 s (20×20×20 k-mesh) and 36 s (27×27×27 k-mesh) on 4 vCPUs (AMD EPYC).", "r²SCAN single point (4 atoms, 16×16×16 k-mesh): 17 s on 4 vCPUs (Intel Xeon).", "Together these used 4.6 vCPU-minutes."]}}